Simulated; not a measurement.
{"formula": "NiFe2O4", "space_group": "Imma", "property": "the optical frequencies, with the atoms that move in each", "method": {"name": "lattice dynamics at Γ, starting from the crystal as relaxed in RPBE", "program": "our DFT code", "run_in": "RPBE", "as_run": ["Our DFT code calculated the vibrations at Γ by perturbation theory in RPBE, for the relaxed crystal, in its magnetic order."], "in_general": "The harmonic frequencies at the zone centre of the primitive cell are calculated in the ground state's own method and magnetic order, for a metal or an insulator. They leave out the longitudinal shift, anharmonicity and the rest of the zone, so they can't show that a crystal is stable. Against 15 or more crystals' measurements, r²SCAN's and HSE06's highest frequency was typically 2 or 3% off, more if soft. Our DFT code gives the force constants, or VASP the forces on displaced atoms, from which our own scripts take them. The scripts impose the crystal's symmetry and the acoustic sum rule, and find the modes.", "caveats": ["The ground state's runs didn't search the filling of the open d or f shell, so a state of lower energy, perhaps with a gap, may have been missed.", "The real crystal is a cubic inverse spinel, with Ni and Fe mixed on the octahedral sites. This is an ordered model of it, in Imma, whose a and b axes lie at 45° to the cube's."]}, "notes": ["Our DFT code calculated the vibrations at Γ by perturbation theory in RPBE, for the relaxed crystal, in its magnetic order."], "values": {"lowest_optical_vibration_at_Γ_in_cm⁻¹": 91, "highest_vibration_at_Γ_without_the_longitudinal_shift_in_cm⁻¹": 579}, "structure": {"cell": {"a": 5.969, "b": 5.99, "c": 8.383}, "sites": [["Ni", "4a", 0, 0, 0], ["Fe", "4c", 0.25, 0.25, 0.25], ["Fe", "4e", 0, 0.25, 0.6231], ["O", "8h", 0, 0.0117, 0.2484], ["O", "8i", 0.2409, 0.25, 0.0076]], "relaxed_in": "RPBE", "starting_structure": "a calculated one from the Materials Project"}, "notes_on_the_results": {"notes": ["Optical vibrations at Γ in cm⁻¹, each with the element that has the largest share of its kinetic energy: 91 (86% Fe), 98 (98% Fe), 115 (81% Fe), 137 (50% Ni), 146 (74% Ni), 174 (90% Ni), 175 (50% Fe), 185 (55% Fe), 185 (76% Fe), 189 (76% Fe), 194 (76% Fe), 246 (76% O), 260 (100% O), 268 (99% O), 280 (99% O), 284 (98% O), 284 (49% Fe), 285 (100% O), 297 (51% Fe), 297 (73% Fe), 319 (54% Fe), 320 (62% O), 321 (54% O), 334 (91% O), 342 (82% O), 349 (85% O), 400 (88% O), 408 (88% O), 411 (86% O), 412 (99% O), 420 (99% O), 485 (85% O), 495 (87% O), 500 (87% O), 501 (90% O), 503 (89% O), 521 (91% O), 579 (98% O), 579 (100% O).", "Each element's frequency in cm⁻¹, if one of its atoms moved in every primitive cell, all in step, with the other atoms held, as a root mean square over sites and directions: Ni 215, Fe 237 and O 393. The root mean square of all the frequencies at Γ, with the three acoustic ones as zero, is 333 cm⁻¹."]}, "run_times": {"this_calculation": ["Our DFT code, RPBE DFPT Γ-point phonons with their ground state (14 atoms, 576 k-points, spin-polarised): 99 min on 16 vCPUs (AMD EPYC)."]}}